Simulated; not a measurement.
{"title": "Later ligand exchange, on hydroxylated β-Ga₂O₃(010), with 5.8 terminal OH and 5.8 bridging OH per nm²: first GaMe₃ binds at O–H and loses Me as CH₄; and in this step the grafted group loses Me as CH₄ to another O–H", "sort": "later ligand exchange", "process": "Steps of this sort occur in a precursor's half-cycle of atomic layer deposition. These molecules and this surface are one of many combinations that were calculated for comparison, and need not be a working process.", "equation": "O–H* + O–GaMe₂* → (O)₂GaMe* + CH₄", "notation": "A star marks what is bound to the surface. The atoms before a grafted atom count the surface's hydrogens that its ligands have taken, and it may be bonded to more. Me is methyl.", "surface": "hydroxylated β-Ga₂O₃(010), with 5.8 terminal OH and 5.8 bridging OH per nm², carrying the product of O–H* + GaMe₃ → O–GaMe₂* + CH₄. Its Ga atom is bonded to one O and one OH of the face's own", "molecules": ["GaMe₃, trimethylgallium (TMGa)", "CH₄, methane"], "series": [{"series": "on several surfaces: first GaMe₃ binds at X–H and loses Me as CH₄; and in this step the grafted group loses Me as CH₄ to another X–H", "what_changes": "the surface", "here": "hydroxylated β-Ga₂O₃(010), with 5.8 terminal OH and 5.8 bridging OH per nm²"}, {"series": "on hydroxylated β-Ga₂O₃(010), with 5.8 terminal OH and 5.8 bridging OH per nm²: first GaL₃ binds at O–H and loses L as HL; and in this step the grafted group loses L as HL to another O–H", "what_changes": "the ligand L", "here": "Me"}, {"series": "on hydroxylated β-Ga₂O₃(010), with 5.8 terminal OH and 5.8 bridging OH per nm²: GaMe₃ loses one Me after another, the first as it arrives from the gas", "what_changes": "the number of ligands already lost", "here": 1}], "method": {"slab": "The slab was cut from the bulk crystal, with 6 planes, of which the lowest 2 are held. Water was split on it, at places that were sought with the learned potential PET-MAD and ranked in r²SCAN+rVV10. Its back has the same ending, which is held too. The cell has r²SCAN+rVV10's own lattice constants. For this record DFT relaxed all but the 64 held atoms of the slab's 176 (Ga₄₉C₂H₃₇O₈₈), in a periodic cell of 11.59 by 12.21 Å at 104° (1.37 nm²) that is 27.5 Å high.", "dft": "Plane-wave PAW DFT in our DFT code, with a cutoff of 540 eV (around which the plane waves fade out), the Γ point alone, Gaussian smearing of 0.01 eV and a dipole correction. Each gas is one molecule in a box, at the same cutoff. Structures were converged on r²SCAN+rVV10's own forces, to 0.03 eV/Å unless a doubt says otherwise, by our optimiser, in which a learned potential only chooses the next point. Each energy is then a single point with a search for lower electronic states, magnetic ones included. The values in HSE06-D3(BJ), rev-vdW-DF2, RPBE and ωB97M-V are such single points on r²SCAN+rVV10's structures, and not those methods' own minima or saddles. RPBE has no dispersion term, so can put a state that dispersion binds, as it does a large adsorbed molecule, far too high. The values on a finer k-mesh are single points on the same structures. VASP 6.6.1 repeated r²SCAN+rVV10's single points, with its own PAW datasets and a cutoff of 600 eV.", "search": "Paths were searched with the potential PET-MAD (PET-MAD-S 1.6, learned from r²SCAN without spin), with D3(BJ) added. From 22 choices of reacting atoms it relaxed 203 poses with the bonds half made, tried to climb from 32 of them to saddles, and drove the bonds from 20 other starts, and found 48 paths, repeats included. The choices were of these sorts: at an OH bonded to two Ga, with that group's own hydrogen; at an OH bonded to one Ga, with that group's own hydrogen; at an OH bonded to two Ga, with the proton of a neighbour, an OH bonded to one Ga; at an OH bonded to two Ga, with the proton of a neighbour, an OH bonded to two Ga; at an OH bonded to one Ga, with the proton of a neighbour, an OH bonded to two Ga; at an OH bonded to one Ga, with the proton of a neighbour, an OH bonded to one Ga. A second learned potential made 186 further searches for saddles. 7 of the lowest paths were then tried in DFT. The record gives one that runs downhill from the gas if there is one, and otherwise the lowest, preferring those without side reactions. Each saddle has a negative curvature in DFT, and was followed down on both sides. A lower path, or another reaction altogether, may exist.", "zero_point_terms": "They are harmonic, from the vibrations of 19 atoms at and around the reacting bonds, with all the others held. Each is for r²SCAN+rVV10's own states, and needn't suit a method whose value is between others."}, "known_errors": ["This sort of step missed our check against measurements. Against 4 measured apparent activation energies, of silanes with silica's OH and of water with Al–CH₃, with zero-point terms added, r²SCAN+rVV10 was off by 0.27 eV on average (31% of their mean size), and too low in 2. On the same structures the error was 0.26 eV (30%) in HSE06-D3(BJ), 0.28 eV (33%) in rev-vdW-DF2, 0.48 eV (56%) in RPBE. Of 5 differences over 0.3 eV between those cases, r²SCAN+rVV10 had the right sign in 3, and was off by 0.45 eV (55%) on average. One reference was measured in supercritical CO₂, and one is our slope through two measured rates. No barrier of a metal precursor, or on a nitride, was checked. As a rough test of energies, one molecule's ligand exchanges in r²SCAN+rVV10 released this share of a whole cycle's measured heat, which includes the film's condensation: 72% for Al₂O₃.", "In 97 random steps of this kind, searched with one potential, a second search with twice the tries found a path more than 0.1 eV lower, or one with no barrier, in 16, where barriers averaged 0.9 eV. Three slower ones hadn't ended, and neither search can find a mechanism that wasn't among its routes.", "On our structures, mostly of non-metals, VASP's single points repeated 133 of r²SCAN+rVV10's barriers to 0.008 eV on average (1% of their mean size), and 159 reaction energies to 0.012 eV (1%). A finer k-mesh moved such values by under 0.01 eV on average (under 1%), and by 0.17 eV at most.", "Energies are electronic ones, extrapolated to no smearing, with no zero-point, thermal or entropy terms and no spin–orbit coupling. They hold for this slab and coverage, and the slab's size wasn't varied for this case."], "reacting_bonds": {"site_and_mechanism": "at an OH bonded to one Ga, with the proton of a neighbour, an OH bonded to two Ga", "bonds_to_form": ["H148–C173", "Ga168–O154"], "bonds_to_break": ["O136–H148", "Ga168–C173"]}, "outcome": "One saddle was found on the path.", "values": [{"quantity": "barrier", "definition": "The energy of the saddle less that of the surface before the step. The path itself starts 0.11 eV above the latter, and no barrier between those two was calculated.", "eV": {"r²SCAN+rVV10": 0.78, "HSE06-D3(BJ)": 0.83, "rev-vdW-DF2": 0.77, "RPBE": 0.66, "ωB97M-V": 0.95, "r²SCAN+rVV10 on a finer k-mesh": 0.78, "r²SCAN+rVV10 in VASP": 0.8}, "agreement": "The slab's 4 methods with dispersion span 0.18 eV, or 23% of r²SCAN+rVV10's value.", "zero_point_term_to_add_eV": {"r²SCAN+rVV10": -0.14}}, {"quantity": "reverse barrier", "definition": "The energy of the saddle less that of the path's end.", "eV": {"r²SCAN+rVV10": 1.24, "HSE06-D3(BJ)": 1.28, "rev-vdW-DF2": 1.27, "RPBE": 1.52, "ωB97M-V": 1.42, "r²SCAN+rVV10 on a finer k-mesh": 1.24, "r²SCAN+rVV10 in VASP": 1.23}, "agreement": "The slab's 4 methods with dispersion span 0.18 eV, or 15% of r²SCAN+rVV10's value.", "zero_point_term_to_add_eV": {"r²SCAN+rVV10": -0.1}}, {"quantity": "reaction energy", "definition": "The energy of the products apart less that of the surface before the step. It's negative where the step releases energy. The surface after was relaxed from this path's end, and may not be in its lowest form.", "eV": {"r²SCAN+rVV10": -0.16, "HSE06-D3(BJ)": -0.15, "rev-vdW-DF2": -0.26, "RPBE": -1.01, "ωB97M-V": -0.16, "r²SCAN+rVV10 on a finer k-mesh": -0.16, "r²SCAN+rVV10 in VASP": -0.13}, "agreement": "The slab's 4 methods with dispersion agree on the sign, and span 0.11 eV, or 69% of r²SCAN+rVV10's value. RPBE, without dispersion, has the same sign as r²SCAN+rVV10.", "zero_point_term_to_add_eV": {"r²SCAN+rVV10": -0.09}}, {"quantity": "reaction energy to the lowest product found", "definition": "The same equation's energy, to the lowest product of a separate search over sites and conformers, which a learned potential proposed and DFT relaxed. No path to that product was calculated. This case's series take this value. Its route or site, before it relaxed: at an OH bonded to two Ga, with the proton of a neighbour, an OH bonded to two Ga. In it O136 is bonded to Ga110, Ga128 and Ga168; Ga168 is bonded to C173, O136, O138, O154 and O156. It's the lower of the two in r²SCAN+rVV10, but in RPBE the product of the plain reaction energy lies lower.", "eV": {"r²SCAN+rVV10": -0.4, "HSE06-D3(BJ)": -0.35, "rev-vdW-DF2": -0.41, "RPBE": -0.92, "ωB97M-V": -0.33, "r²SCAN+rVV10 on a finer k-mesh": -0.4, "r²SCAN+rVV10 in VASP": -0.37}, "agreement": "The slab's 4 methods with dispersion agree on the sign, and span 0.08 eV, or 20% of r²SCAN+rVV10's value. RPBE, without dispersion, has the same sign as r²SCAN+rVV10."}, {"quantity": "reaction energy before anything leaves", "definition": "The energy of the path's end less that of the surface before the step.", "eV": {"r²SCAN+rVV10": -0.46, "HSE06-D3(BJ)": -0.45, "rev-vdW-DF2": -0.5, "RPBE": -0.86, "ωB97M-V": -0.47, "r²SCAN+rVV10 on a finer k-mesh": -0.46, "r²SCAN+rVV10 in VASP": -0.43}, "agreement": "The slab's 4 methods with dispersion agree on the sign, and span 0.05 eV, or 11% of r²SCAN+rVV10's value. RPBE, without dispersion, has the same sign as r²SCAN+rVV10.", "zero_point_term_to_add_eV": {"r²SCAN+rVV10": -0.04}}, {"quantity": "desorption energy of what leaves", "definition": "The energy of the products apart less that of the path's end. It includes the surface's relaxation afterwards, and no barrier to it was searched for.", "eV": {"r²SCAN+rVV10": 0.3, "HSE06-D3(BJ)": 0.29, "rev-vdW-DF2": 0.24, "RPBE": -0.15, "ωB97M-V": 0.31, "r²SCAN+rVV10 on a finer k-mesh": 0.3, "r²SCAN+rVV10 in VASP": 0.3}, "agreement": "The slab's 4 methods with dispersion agree on the sign, and span 0.07 eV, or 23% of r²SCAN+rVV10's value. RPBE, without dispersion, has the opposite sign to r²SCAN+rVV10.", "zero_point_term_to_add_eV": {"r²SCAN+rVV10": -0.05}}], "rate_constants": {"about": "log₁₀ of rates in s⁻¹ over one saddle at one site, by harmonic transition-state theory. Each takes its method's energies, and r²SCAN+rVV10's quantum vibrations of the atoms that the zero-point terms cover, with those under 50 cm⁻¹ raised to that. The spread is that of the methods with dispersion. It isn't the whole error, since tunnelling, other paths, anharmonic motion and the other atoms' entropy are left out. None is given where a barrier is too low for the theory, or from a molecule that the method binds by under 3kT. They haven't been checked against measurements, and aren't rates of growth or etching.", "tables": [{"of": "From the surface before the step over the saddle.", "rates": [{"celsius": 100, "log10_per_second": {"r²SCAN+rVV10": 4.6, "HSE06-D3(BJ)": 3.9, "rev-vdW-DF2": 4.8, "RPBE": 6.3, "ωB97M-V": 2.3}, "spread_in_decades": 2.5}, {"celsius": 200, "log10_per_second": {"r²SCAN+rVV10": 6.5, "HSE06-D3(BJ)": 6.0, "rev-vdW-DF2": 6.7, "RPBE": 7.8, "ωB97M-V": 4.7}, "spread_in_decades": 2.0}, {"celsius": 300, "log10_per_second": {"r²SCAN+rVV10": 7.8, "HSE06-D3(BJ)": 7.3, "rev-vdW-DF2": 7.9, "RPBE": 8.8, "ωB97M-V": 6.2}, "spread_in_decades": 1.7}, {"celsius": 400, "log10_per_second": {"r²SCAN+rVV10": 8.7, "HSE06-D3(BJ)": 8.3, "rev-vdW-DF2": 8.8, "RPBE": 9.6, "ωB97M-V": 7.4}, "spread_in_decades": 1.4}]}, {"of": "Backwards from the path's end over the saddle. The molecule can desorb instead, so this doesn't rank gases by how readily they react.", "rates": [{"celsius": 100, "log10_per_second": {"r²SCAN+rVV10": -3.9, "HSE06-D3(BJ)": -4.5, "rev-vdW-DF2": -4.4, "RPBE": null, "ωB97M-V": -6.5}, "spread_in_decades": 2.6}, {"celsius": 200, "log10_per_second": {"r²SCAN+rVV10": -0.8, "HSE06-D3(BJ)": -1.2, "rev-vdW-DF2": -1.2, "RPBE": null, "ωB97M-V": -2.8}, "spread_in_decades": 2.0}, {"celsius": 300, "log10_per_second": {"r²SCAN+rVV10": 1.3, "HSE06-D3(BJ)": 0.9, "rev-vdW-DF2": 1.0, "RPBE": null, "ωB97M-V": -0.4}, "spread_in_decades": 1.7}, {"celsius": 400, "log10_per_second": {"r²SCAN+rVV10": 2.7, "HSE06-D3(BJ)": 2.4, "rev-vdW-DF2": 2.5, "RPBE": null, "ωB97M-V": 1.3}, "spread_in_decades": 1.4}]}]}, "states": {"about": "All of these are r²SCAN+rVV10's, unless a key names another method. An atom's number is its place in the cell, and a bonded neighbour is any atom within about 1.3 times the sum of the covalent radii, which at a saddle can be a mere contact. Energies count from the surface before the step, with any arriving gas far away. An imaginary wavenumber is from DFT's curvature along a direction that the optimiser's model gave, so its size is a lower limit. Stiff vibrations are the harmonic ones above 1300 cm⁻¹, of the atoms around the reacting bonds alone. A slab's gap and edges are those of the whole thin slab at its k-points, surface states and underside included, so they aren't the material's own. Where a molecule has no bound empty level, its LUMO is a state of its box. The dipole is the whole cell's, and is positive where its positive end is on top.", "in_order": [{"state": "the surface before the step", "is": "a minimum", "energy_eV": 0.0, "lengths_Å": {"H148–C173": 3.42, "Ga168–O154": 3.32, "O136–H148": 0.99, "Ga168–C173": 1.97}, "bonded_neighbours_Å": {"O136": "H148 0.99, Ga110 1.87, Ga128 1.91", "H148": "O136 0.99", "O154": "H167 0.96, Ga126 1.91", "Ga168": "O138 1.93, O156 2.00, C169 1.96, C173 1.97", "C173": "H176 1.09, H174 1.09, H175 1.09, Ga168 1.97"}, "bader_charges_e": {"O136": -1.29, "H148": 0.64, "O154": -1.28, "Ga168": 1.57, "C173": -0.41}, "gap_eV": {"r²SCAN+rVV10": 3.14, "HSE06-D3(BJ)": 4.09}, "band_edges_from_the_vacuum_eV": {"r²SCAN+rVV10": {"highest_filled": -6.5, "lowest_empty": -3.36}, "HSE06-D3(BJ)": {"highest_filled": -7.09, "lowest_empty": -3.0}}, "dipole_e_Å": 0.03}, {"state": "the path's start", "is": "a minimum", "energy_eV": 0.11, "lengths_Å": {"H148–C173": 2.15, "Ga168–O154": 2.3, "O136–H148": 0.97, "Ga168–C173": 1.99}}, {"state": "the saddle", "is": "a saddle", "energy_eV": 0.78, "lengths_Å": {"H148–C173": 1.36, "Ga168–O154": 2.08, "O136–H148": 1.27, "Ga168–C173": 2.22}, "angles_deg": {"O136–H148–C173": 162, "Ga168–C173–H148": 69, "C173–Ga168–O154": 84}, "imaginary_wavenumber_per_cm": 1048, "bonded_neighbours_Å": {"O136": "Ga110 1.83, Ga128 1.87", "H148": "C173 1.36", "O154": "H167 0.96, Ga126 1.87, Ga168 2.08", "Ga168": "O138 1.91, O156 2.00, O154 2.08, C169 1.95, C173 2.22", "C173": "H174 1.09, H176 1.09, H175 1.10, H148 1.36, Ga168 2.22"}, "bader_charges_e": {"O136": -1.27, "H148": 0.45, "O154": -1.26, "Ga168": 1.72, "C173": -0.44}, "gap_eV": {"r²SCAN+rVV10": 3.35, "HSE06-D3(BJ)": 4.36}, "dipole_e_Å": 0.07}, {"state": "the path's end", "is": "a minimum", "energy_eV": -0.46, "lengths_Å": {"H148–C173": 1.09, "Ga168–O154": 1.95, "O136–H148": 2.42, "Ga168–C173": 4.59}, "bonded_neighbours_Å": {"O136": "Ga110 1.78, Ga128 1.81", "H148": "C173 1.09", "O154": "H167 0.96, Ga168 1.95, Ga126 1.95", "Ga168": "O138 1.85, O156 1.90, O154 1.95, C169 1.94", "C173": "H175 1.09, H174 1.09, H176 1.09, H148 1.09"}, "bader_charges_e": {"O136": -1.28, "H148": 0.06, "O154": -1.25, "Ga168": 1.75, "C173": -0.04}, "gap_eV": {"r²SCAN+rVV10": 3.03, "HSE06-D3(BJ)": 4.24}, "dipole_e_Å": 0.27}, {"state": "the surface after the step", "is": "a minimum", "lengths_Å": {"Ga168–O154": 1.95}, "stiff_vibrations_per_cm": [1453, 1461, 3026, 3109, 3121, 3797, 3833], "bonded_neighbours_Å": {"O136": "Ga110 1.78, Ga128 1.81", "O154": "H167 0.96, Ga168 1.95, Ga126 1.95", "Ga168": "O138 1.85, O156 1.90, O154 1.95, C169 1.94"}, "bader_charges_e": {"O136": -1.28, "O154": -1.25, "Ga168": 1.75}, "gap_eV": {"r²SCAN+rVV10": 2.98, "HSE06-D3(BJ)": 4.19}, "band_edges_from_the_vacuum_eV": {"r²SCAN+rVV10": {"highest_filled": -6.05, "lowest_empty": -3.07}, "HSE06-D3(BJ)": {"highest_filled": -6.89, "lowest_empty": -2.71}}, "dipole_e_Å": 0.27}, {"state": "the leaving gas", "is": "a molecule of CH₄", "lengths_Å": {"H148–C173": 1.09}, "bonded_neighbours_Å": {"H148": "C173 1.09", "C173": "H176 1.09, H148 1.09, H174 1.09, H175 1.09"}, "bader_charges_e": {"H148": 0.0, "C173": 0.02}, "homo_lumo_gap_eV": {"r²SCAN+rVV10": 9.74, "HSE06-D3(BJ)": 10.18}}]}, "structures": {"about": "Positions in Å of the reacting groups and the atoms that hold them, with the vacuum along +z. The slab is periodic in its plane, so two bonded atoms may be printed a cell apart. The minima and saddles are r²SCAN+rVV10's.", "the path's start": "Ga110 0.00 4.85 14.15; Ga126 -2.94 4.03 15.52; Ga128 -0.25 7.90 15.51; O136 0.15 5.99 15.62; O138 -2.71 5.92 15.67; H148 -0.20 5.63 16.45; O154 -3.69 4.20 17.23; O156 -1.11 7.73 17.16; H167 -3.57 3.41 17.76; Ga168 -2.52 6.15 17.58; C169 -3.88 7.27 18.40; C173 -1.08 4.98 18.30; H174 -0.18 5.52 18.59; H175 -1.47 4.50 19.20; H176 -0.79 4.15 17.64", "the saddle": "Ga110 0.02 4.95 14.23; Ga126 -2.81 3.99 15.50; Ga128 -0.28 7.87 15.49; O136 0.05 6.04 15.71; O138 -2.85 5.90 15.66; H148 -0.36 5.72 16.87; O154 -2.84 4.15 17.36; O156 -1.43 7.89 17.02; H167 -2.62 3.39 17.90; Ga168 -2.35 6.17 17.49; C169 -3.65 6.76 18.81; C173 -0.39 5.42 18.19; H174 0.47 6.05 18.43; H175 -1.01 5.43 19.10; H176 -0.08 4.38 18.08", "the path's end": "Ga110 0.06 4.96 14.22; Ga126 -2.68 4.04 15.47; Ga128 -0.23 7.75 15.50; O136 0.01 5.96 15.69; O138 -2.98 5.93 15.60; H148 0.99 4.56 17.40; O154 -2.05 4.39 17.28; O156 -1.23 7.64 17.21; H167 -2.28 3.77 17.98; Ga168 -2.54 6.27 17.36; C169 -3.81 6.68 18.77; C173 1.33 3.98 18.27; H174 1.93 4.63 18.91; H175 0.46 3.63 18.82; H176 1.92 3.12 17.97"}, "run_times": ["search for the lowest product with the learned potential PET-MAD and D3(BJ), 2 runs (176 to 181 atoms): 447 to 780 s each on 16 vCPUs (AMD EPYC, Intel Xeon).", "first guesses at the step's saddles with the learned potential PET-MAD and D3(BJ), 2 runs (176 to 181 atoms): 530 to 629 s each on 16 vCPUs (AMD EPYC, Intel Xeon).", "relaxations with a learned potential, and not DFT, 2 runs (171 to 176 atoms): 17 to 55 s each on one shared H100.", "checks of the proposed structures with the learned potential PET-MAD and D3(BJ), 3 runs (176 to 181 atoms): 42 to 106 s each on 8 vCPUs (AMD EPYC).", "r²SCAN+rVV10 relaxation in our DFT code, with the learned potential PET-MAD choosing the steps, 11 runs (168 to 176 atoms): 39 to 155 s each on 16 vCPUs (AMD EPYC).", "r²SCAN+rVV10 single point in our DFT code, with a search for lower electronic states, 17 runs (168 to 176 atoms): 55 to 703 s each on 16 vCPUs (AMD EPYC, Intel Xeon).", "r²SCAN+rVV10 relaxation of a molecule in our DFT code, with the learned potential PET-MAD choosing the steps, 3 runs (5 to 13 atoms): 16 to 44 s each on 8 vCPUs (AMD EPYC, Intel Xeon).", "r²SCAN+rVV10 single point of a molecule in our DFT code, with a search for lower electronic states, 4 runs (5 to 13 atoms): 24 to 37 s each on 8 vCPUs (AMD EPYC, Intel Xeon).", "search for the step's paths with the learned potential PET-MAD and D3(BJ) (176 atoms): 4,113 s on 16 vCPUs (Intel Xeon).", "searches for saddles and their ends with a learned potential, and not DFT, 3 runs (176 atoms): 36 to 356 s each on one shared H100.", "r²SCAN+rVV10 search for saddles and their ends in our DFT code, with the learned potential PET-MAD choosing the steps (176 atoms): 3,930 s on 16 vCPUs (AMD EPYC).", "rev-vdW-DF2 single point in our DFT code, with a search for lower electronic states, 2 runs (171 to 176 atoms): 61 to 64 s each on 16 vCPUs (AMD EPYC).", "RPBE single point in our DFT code, with a search for lower electronic states, 2 runs (171 to 176 atoms): 38 to 47 s each on 16 vCPUs (AMD EPYC).", "HSE06-D3(BJ) single point in our DFT code, with a search for lower electronic states, 2 runs (171 to 176 atoms): 17 s each on one H200.", "ωB97M-V single point in our DFT code, with a search for lower electronic states (171 atoms): 35 s on one H100.", "rev-vdW-DF2 single point of a molecule in our DFT code, with a search for lower electronic states (5 atoms): 19 s on 8 vCPUs (AMD EPYC).", "RPBE single point of a molecule in our DFT code, with a search for lower electronic states (5 atoms): 10 s on 8 vCPUs (AMD EPYC).", "HSE06-D3(BJ) single point of a molecule in our DFT code, with a search for lower electronic states (5 atoms): 17 s on 8 vCPUs (AMD EPYC).", "ωB97M-V single point of a molecule in our DFT code, with a search for lower electronic states (5 atoms): 50 s on 8 vCPUs (AMD EPYC).", "ωB97M-V single point in our DFT code, with a search for lower electronic states (176 atoms): 33 s on one H200.", "rev-vdW-DF2 single points on 3 structures in our DFT code, with a search for lower electronic states (176 atoms): 194 s on 16 vCPUs (AMD EPYC).", "RPBE single points on 3 structures in our DFT code, with a search for lower electronic states (176 atoms): 163 s on 16 vCPUs (AMD EPYC).", "HSE06-D3(BJ) single points on 3 structures in our DFT code, with a search for lower electronic states (176 atoms): 51 s on one H200.", "ωB97M-V single points on 3 structures in our DFT code, with a search for lower electronic states (176 atoms): 92 s on one H200.", "r²SCAN+rVV10 single points on 3 structures in our DFT code, with a search for lower electronic states (176 atoms): 1,170 s on 16 vCPUs (Intel Xeon).", "r²SCAN+rVV10 force constants by finite differences in our DFT code, 4 runs (171 to 176 atoms): 1,060 to 1,421 s each on 16 vCPUs (AMD EPYC).", "r²SCAN+rVV10 force constants by finite differences in our DFT code (5 atoms): 90 s on 8 vCPUs (AMD EPYC)."]}